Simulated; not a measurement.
{"formula": "ZnSnSbP", "space_group": "Cc", "property": "band gap's change with temperature", "method": {"name": "the non-adiabatic theory of Allen, Heine and Cardona, with r²SCAN's electrons and harmonic phonons from displaced atoms in a supercell, and a learned potential's thermal expansion", "program": "VASP 6.6.1, with our DFT code for the Born charges, the electronic permittivity and the expansion's effect on the gap; UPET 0.3.1 for the learned potentials; phonopy 4.13.0 to test the phonons; and our own scripts for the force constants, the longest polar waves, Fröhlich's estimate and the expansion", "known_error": "In our tests on tetrahedral group IV, III–V and II–VI semiconductors, 12 slopes near 300 K were typically 12% off measurement, mostly too gentle, and 15 zero-point shifts 40% off (most against the values in Miglio et al., arXiv:2011.12765), mostly too large in size, but other crystals may err far more: in LiH the method missed nearly all of the gap's measured fall from 0 to 300 K."}, "notes": ["Each shift, and each change of the cell, is from the static crystal, whose atoms are at rest. A band edge's shift is positive upward in energy. The edges' wave vectors are the ground state's, and a real or warm crystal may order its valleys otherwise. Excitons, spin–orbit coupling and the phonons' anharmonicity are left out.", "The thermal expansion is by the quasi-harmonic approximation to first order, in the learned potential PET-OMAD, on a structure that the potential relaxed and DFT didn't. Its strains are put on the cell that is given, and DFT gives their effect on the gap.", "Such potentials' expansions are typically 10 to 20% off measurement, and sometimes far more, and they often err on which axis expands more.", "The phonons were calculated in one supercell, of 64 atoms and with one wave vector for its electrons, and interpolated to a mesh of 16×16×14, with a correction for longer polar waves.", "With Sb, spin–orbit coupling can change an edge and its shift.", "The vibrations are calculated without rVV10, in the cell that was relaxed with it.", "The real gap of some compounds of divalent Sn widens with warming. If this is such a crystal, even the slope's sign may be wrong. After our tests, and with our DFT code, this method gave PbTe +0.03 meV/K in all and −0.08 at a fixed lattice, against a measured +0.3 to +0.5 (quoted in arXiv:1809.02643).", "Fröhlich's binding, αħω, is what the field of the polar phonons alone would give a carrier at its band edge, and is only for comparison. Its mass is the square of the mean of √m over directions and over the edge's bands, a polar phonon's energy from the edge.", "The gap at 300 K is the ground state's gap without spin–orbit coupling plus the shift, so it has that gap's error.", "The remaining notes are on the crystal's structure and ground state.", "Without spin–orbit coupling, a narrow gap in r²SCAN+rVV10 of a compound of Sb, Te, Hg or Tl can be too wide as well as too narrow."], "structure": {"cell": {"a": 8.429, "b": 8.431, "c": 7.268, "beta": 125.34}, "sites": [["Zn", "4a", 0, 0.1494, 0], ["Sn", "4a", 0.0378, 0.3886, 0.5008], ["Sb", "4a", 0.1316, 0.1097, 0.7513], ["P", "4a", 0.1564, 0.3652, 0.2499]], "relaxed_in": "r²SCAN+rVV10", "starting_structure": "a calculated one from the Open Quantum Materials Database"}, "values": {"slope_at_300_K_meV_per_K": -0.29, "zero_point_shift_meV": -48, "shift_at_300_K_meV": -106, "change_from_0_to_300_K_meV": -58, "band_gap_at_300_K_in_r²SCAN+rVV10_eV": 0.49, "by_vibrations_at_a_fixed_lattice": {"slope_at_300_K_meV_per_K": -0.21, "zero_point_shift_meV": -28, "shift_at_300_K_meV": -75}, "by_thermal_expansion": {"slope_at_300_K_meV_per_K": -0.07, "zero_point_shift_meV": -20, "shift_at_300_K_meV": -31}, "valence_edge_at_a_fixed_lattice": {"at": "Γ", "slope_at_300_K_meV_per_K": 0.07, "zero_point_shift_meV": 12, "shift_at_300_K_meV": 28}, "conduction_edge_at_a_fixed_lattice": {"at": "Γ", "slope_at_300_K_meV_per_K": -0.14, "zero_point_shift_meV": -15, "shift_at_300_K_meV": -47}, "frohlich_coupling": {"hole": 0.098, "electron": 0.044}, "frohlich_binding_meV": {"hole": 3, "electron": 1}, "frohlich_mass_m_e": {"hole": 0.27, "electron": 0.055}, "mean_electronic_permittivity": 14.0, "mean_static_permittivity": 16.0, "mean_polar_phonon_meV": 32, "mean_phonon_meV": 21, "rms_displacement_along_one_axis_pm": {"P": {"0 K": 5.0, "300 K": 9.5}, "Zn": {"0 K": 4.8, "300 K": 11.1}, "Sn": {"0 K": 3.9, "300 K": 9.8}, "Sb": {"0 K": 3.9, "300 K": 9.9}}, "volume_change_in_a_learned_potential_percent": {"0 K": 0.4, "300 K": 0.63}, "axes_change_at_300_K_in_a_learned_potential_percent": {"a": 0.21, "b": 0.12, "c": 0.25}}, "ground_state": {"method": "r²SCAN+rVV10", "program": "our DFT code", "energy_above_hull_meV_per_atom": 24, "band_gap_eV": 0.59, "band_gap_with_spin_orbit_eV": 0.53, "magnetic_order": "none"}, "notes_on_the_results": {"notes": ["A second learned potential, PET-MAD, gives its own expansion, likewise of a structure that it relaxed, which moves the gap by −21 meV at 0 K and −41 meV at 300 K, with a slope of −0.111 meV/K.", "Halving that mesh moves the shifts at 0 and 300 K by 3 and 1 meV, and the slope by 0.00 meV/K.", "In VASP's runs for the vibrations, the gap between the wave vectors of the ground state's edges is 0.59 eV before any shift."]}, "run_times": {"this_property": ["Our DFT code, r²SCAN single point (8 atoms, 200 k-points): 14 s on 4 vCPUs (Intel Xeon 6975P-C).", "Our DFT code, r²SCAN DFPT permittivity and Born charges with their ground state (8 atoms, 200 k-points, further k-points of its own for the field's response): 2.3 min on 16 vCPUs (AMD EPYC).", "The learned potential PET-OMAD, relaxation, and quasi-harmonic phonons in supercells (8-atom unit cell): 95 s on 4 vCPUs (Intel Xeon).", "Our DFT code, r²SCAN+rVV10 single point, 7 runs (8 atoms, 200 k-points): 19 to 28 s each on 4 vCPUs (Intel Xeon), summing to 2.8 min.", "Our DFT code, r²SCAN+rVV10 single point with band energies, 7 runs (8 atoms, 120 k-points, bands at 59 k-points): 7 to 13 s each on 16 vCPUs (Intel Xeon), summing to 73 s.", "The learned potential PET-MAD, relaxation, and quasi-harmonic phonons in supercells (8-atom unit cell): 2.1 min on 4 vCPUs (AMD EPYC).", "Our DFT code, r²SCAN+rVV10 single point with band energies, 3 runs (8 atoms, 120 k-points): from 15 s (bands at 11 k-points) to 16 s (bands at 25 k-points) on 4 vCPUs (AMD EPYC), summing to 47 s."]}}